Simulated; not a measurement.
{"formula": "CoIn2O4", "space_group": "Fd-3m", "property": "effective masses", "method": {"name": "r²SCAN+U without spin–orbit coupling or phonons, as the bare bands' conductivity masses, averaged over each edge's carriers at 300 K", "program": "The DFT code and BoltzTraP2 26.3.1"}, "notes": ["The distance to the next band is the least at one k-point, among the states within 0.1 eV of the edge.", "The masses are averaged over magnetic domains.", "Spin–orbit coupling on its heavy atoms can change the masses markedly.", "The moments are held in their order, which a real crystal may have lost at 300 K. Another order, even of nearly the same energy, can halve or double a heavy mass.", "These masses can depend strongly on the U, and with the same U two codes differed by a quarter in one of our tests. Real carriers in such a crystal may hop as small polarons, which are left out.", "The remaining notes are on the crystal's structure and ground state.", "In our tests on oxides, the gap in r²SCAN with a U missed measured ones by 0.5 eV on average, and was about as often too wide as too narrow.", "r²SCAN+U can choose the wrong magnetic order, or give one to a crystal that really has none."], "caution": "Some of these results are doubtful; see the notes after them.", "structure": {"origin_choice": 2, "cell": {"a": 8.949}, "sites": [["Co", "8a", 0.125, 0.125, 0.125], ["In", "16d", 0.5, 0.5, 0.5], ["O", "32e", 0.2566, 0.2566, 0.2566]], "relaxed_in": "r²SCAN+U (U = 2.3 eV on Co)", "starting_structure": "a calculated one from the Open Quantum Materials Database"}, "values": {"electron_mass_mₑ": 0.27, "electron_density_of_states_mass_mₑ": 0.27, "effective_density_of_conduction_states_at_300_K_per_cm3": 3.5e+18, "distance_to_the_next_conduction_band_of_its_spin_eV": 1.78, "hole_mass_mₑ": 4.3, "hole_density_of_states_mass_mₑ": 12, "effective_density_of_valence_states_at_300_K_per_cm3": 1e+21, "distance_to_the_next_valence_band_of_its_spin_eV": 0.0}, "ground_state": {"method": "r²SCAN+U", "program": "dft", "energy_above_hull_meV_per_atom": 30, "magnetic_order": "antiferromagnetic"}, "notes_on_the_results": {"notes": ["The magnetic cell is twice as large as the crystal's primitive cell. That folds the bands, so the next band can be the same one, brought from another wavevector."], "on_the_method": {"known_error": "We have no test on magnets or on bands as narrow as its holes', whose masses depend strongly on the functional and the U, and whose real carriers often hop as small polarons."}}, "run_times": {"this_property": ["r²SCAN+U single point with band energies, 7 runs (28 atoms, 108 k-points, spin-polarised): from 12 s (bands at 1 k-point) to 1.9 min (bands at 320 k-points) on 16 vCPUs (AMD EPYC), summing to 5.3 min.", "BoltzTraP2, band interpolation and Boltzmann transport (28 atoms, 14 bands, 272 irreducible k-points): 14 s on 4 vCPUs (AMD EPYC).", "Together these used 86 vCPU-minutes."]}}